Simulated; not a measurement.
{"formula": "Ga4GeSb2Te", "space_group": "I-42m", "property": "surface energy and band edges", "of": {"face": "(1 1 0)", "terminations": ["Ga, with 2 Sb at 0.19 Å beneath it as cut", "Ga2GeTe, with Ga at 1.94 Å beneath it as cut"]}, "method": {"name": "r²SCAN+rVV10 on a slab", "program": "dft"}, "notes": ["The cut breaks 3.9 Ga–Sb (2.63 Å), 1.9 Ga–Ge (2.44 Å) and 1.9 Ga–Te (2.75 Å) bonds per nm², for the two new faces together.", "The slab's two sides differ, so its energy and stress are their means, and any pair of numbers is in the order of the terminations.", "The slab is bare and stoichiometric. A learned potential (PET-OMat) chose its cut.", "The values leave out spin–orbit coupling.", "The remaining notes are on the crystal's structure and ground state.", "The ground state's two gaps alone don't show whether spin–orbit coupling has inverted the bands.", "Without spin–orbit coupling, a narrow gap in r²SCAN+rVV10 of a compound of Sb, Te, Hg or Tl can be too wide as well as too narrow.", "With spin–orbit coupling a gap in r²SCAN+rVV10 is usually too narrow, unless the bands are inverted, so it needn't be nearer the real one than the gap without."], "caution": "Some of these results are doubtful; see the notes after them.", "structure": {"cell": {"a": 6.022, "c": 12.047}, "sites": [["Ga", "8i", 0.228, 0.228, 0.1223], ["Ge", "2a", 0, 0, 0], ["Sb", "4d", 0, 0.5, 0.25], ["Te", "2b", 0, 0, 0.5]], "relaxed_in": "r²SCAN+rVV10", "starting_structure": "a calculated one, made by putting other elements into a structure from the Materials Project or the Crystallography Open Database and relaxing it with the learned potential PET-OMat", "slab": {"atoms": 40, "thickness_A": 21.3, "surface_cell": {"a": 7.38, "b": 7.38, "gamma": 109.5}}}, "values": {"mean_surface_energy_J_per_m2": null, "ionisation_energy_eV": null, "electron_affinity_eV": null}, "ground_state": {"method": "r²SCAN+rVV10", "program": "dft", "energy_above_hull_meV_per_atom": 5, "magnetic_order": "none"}, "notes_on_the_results": {"notes": ["As cut, the slab has an electric field inside, from a polar cut or from charge that passes between its sides, and it wasn't relaxed. Another termination of this face needn't have one. Such a field tilts a slab's levels, and makes its energy depend on its thickness. So its figures are unreliable, and none is given as a value."], "on_the_method": {"known_error": "None applies, since it gives no value."}}, "run_times": {"this_property": ["The learned potential PET-OMat, first guess at the structure, which DFT may not use (8 atoms): 10 s on 4 vCPUs (AMD EPYC).", "The learned potential PET-OMat, screening and relaxations of candidate slabs, 3 runs (at most 128 atoms): from 51 s (1 face) to 5.8 min (13 faces) on 16 vCPUs (AMD EPYC), summing to 8.1 min.", "r²SCAN+rVV10 single point, 23 runs: from 15 s (24 atoms, 9 k-points, cell with vacuum) to 4.7 min (64 atoms, 45 k-points, cell with vacuum) on 16 vCPUs (AMD EPYC), summing to 26 min.", "r²SCAN+rVV10 single point, 2 runs: 13 s (8 atoms, 128 k-points) and 71 s (16 atoms, 105 k-points) on 4 vCPUs.", "r²SCAN+rVV10 relaxation in a fixed cell, 8 runs (cell with vacuum): from 60 s (40 atoms, 9 k-points, 6 steps) to 2.3 min (64 atoms, 8 k-points, 7 steps) on 16 vCPUs (AMD EPYC), summing to 12 min.", "r²SCAN+rVV10 single point with band energies, 4 runs (cell with vacuum): from 98 s (40 atoms, 16 k-points, bands at 20 k-points) to 3.2 min (64 atoms, 15 k-points, bands at 17 k-points) on 16 vCPUs (AMD EPYC), summing to 10 min.", "r²SCAN+rVV10 single point with band energies, 2 runs (8 atoms, bands at 1 k-point): 12 s (75 k-points) and 12 s (5×5×5 k-mesh) on 4 vCPUs (AMD EPYC).", "HSE06 single point with band energies (8 atoms, 75 k-points, bands at 2 k-points): 26 s on 16 vCPUs (AMD EPYC).", "HSE06 single point, 3 runs (48 atoms, 6 k-points, cell with vacuum): 26 to 47 min each on 32 vCPUs, summing to 1.9 h.", "HSE06 single point (24 atoms, 9 k-points, cell with vacuum): 10 min on 16 vCPUs (AMD EPYC).", "Together these used 80 vCPU-hours.", "These runs were for 6 cuts of its faces together."]}}